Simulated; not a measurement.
{"formula": "SrUNbO6", "space_group": "P-31c", "property": "relaxed structure and formation energy", "method": {"name": "r²SCAN+U (U = 1 eV on uranium)", "program": "dft", "known_error": "On oxides and halides of Ce and uranium in our tests, it missed measured formation enthalpies by 0.04 eV per atom on average."}, "notes": ["A learned potential took the relaxation's first steps, and DFT finished it. No distortion of lower symmetry was looked for, except any that an order of spins or orbitals brings, so the crystal may be unstable against one.", "The values with spin–orbit coupling rest on a further run, with no atom moved and the spins started along c. All the others leave it out.", "The hull is built from a list of measured and predicted phases of these elements, in the same method. Most of those were relaxed by a learned potential and then loosely by DFT, which in a few left the potential's cell as it was.", "The energies of the metals with a U, and of O₂, F₂ and Cl₂, each have a shift that is fitted to measured formation enthalpies.", "Our list of phases has no other structure of this formula, so none was compared.", "The moments on uranium are the spins alone, without the orbital moment, which opposes the spin and is usually as large or larger. The real moments on uranium, and their order, may be quite different, or they may vanish.", "Uranium has no stable isotope, so this crystal is radioactive.", "The formation energy isn't corrected for spin–orbit coupling.", "In our tests on UO₂, CeO₂ and CeF₃, the gap in r²SCAN+U was about 1 to 3 eV too narrow (against the measured gaps in Chen and Kaltsoyannis, J. Phys. Chem. C 126, 11426, 2022; Lukens et al., Chemical Science, 2023; and Itoh et al., Journal of Luminescence, 2009).", "With spin–orbit coupling a gap in r²SCAN+U is usually too narrow, so it needn't be nearer the real one than the gap without.", "r²SCAN+U can choose the wrong magnetic order, or give one to a crystal that really has none."], "caution": "Some of these results are doubtful; see the notes after them.", "structure": {"cell": {"a": 5.605, "c": 10.283}, "sites": [["Sr", "2b", 0, 0, 0], ["U", "2c", "1/3", "2/3", 0.25], ["Nb", "2d", "2/3", "1/3", 0.25], ["O", "12i", 0.0201, 0.3823, 0.6449]], "relaxed_in": "r²SCAN+U (U = 1 eV on uranium)", "before_relaxation": {"source": "a calculated one from the Alexandria database", "space_group": "P-31c", "cell": {"a": 5.634, "c": 10.498}, "sites": [["Sr", "2b", 0, 0, 0], ["U", "2c", "1/3", "2/3", 0.25], ["Nb", "2d", "2/3", "1/3", 0.25], ["O", "12i", 0.0167, 0.3798, 0.6455]]}}, "values": {"formation_energy_eV_per_atom": -3.337, "energy_above_hull_meV_per_atom": 44, "band_gap_eV": 2.14, "gap_is_direct": true, "least_direct_gap_eV": 2.14, "density_g_per_cm3": 6.11, "volume_Å3_per_atom": 15.55, "magnetic_order": "ferromagnetic", "kind_of_order_is_decided_in_this_method": false, "net_moment_μB_per_formula_unit": 1.0, "band_gap_with_spin_orbit_eV": 1.97, "dimensions_of_bonding": 3, "is_polar": false, "nearest_neighbours_Å": {"Nb–O": 2.0, "U–O": 2.15, "Sr–O": 2.57}, "neighbours": {"Sr": "6 O at 2.57 Å [SrO₆ octahedron]", "U": "6 O at 2.15 Å [UO₆ octahedron, angles 74 to 97°]", "Nb": "6 O at 2.00 Å [NbO₆ octahedron, angles 81 to 94°]", "O": "1 Nb at 2.00 Å, 1 U at 2.15 Å and 1 Sr at 2.57 Å"}, "shortest_distances_of_other_pairs_Å": {"U–Nb": 3.24}, "lowest_mixture_of_other_formulas": [{"formula": "SrNb2O6", "space_group": "P2_1/c", "share_of_atoms": 0.5, "formation_energy_eV_per_atom": -3.23, "structure_is_from": "the Materials Project"}, {"formula": "SrU4O11", "space_group": "P6_322", "share_of_atoms": 0.254, "formation_energy_eV_per_atom": -3.515, "structure_is_by_analogy": true}, {"formula": "Sr5U5O18", "space_group": "P-1", "share_of_atoms": 0.222, "formation_energy_eV_per_atom": -3.539, "structure_is_from": "the Materials Project"}, {"formula": "UO2", "space_group": "Cmce", "share_of_atoms": 0.024, "formation_energy_eV_per_atom": -3.696, "structure_is_from": "our own calculations"}], "energy_above_that_mixture_meV_per_atom": 44}, "notes_on_the_results": {"notes": ["The lowest orders that were compared lie within 1 meV per magnetic atom of each other, so in this method the crystal would order only below about 10 K, if at all, unless other pairs of spins couple more strongly.", "Through its 6 O, Sr shares corners with 6 U and 6 Nb. Through its 6 O, U shares edges with 3 Nb, and corners with 6 Sr. Through its 6 O, Nb shares edges with 3 U, and corners with 6 Sr.", "The formation energy is relative to fcc Sr (ferromagnetic in r²SCAN, unlike the real metal; the moments lower that metal by about 8 meV per Sr atom), uranium's fitted energy, bcc Nb and O₂'s fitted energy.", "The magnetic order is undecided, since the lowest states are too close to rank with confidence.", "Occupations of the f shells' natural orbitals, out of 1 for each spin, with U = 1 eV on uranium: U, majority 0.99, 0.26, 0.20 × 2, 0.08, 0.07 × 2 and minority 0.20, 0.15 × 2, 0.08, 0.07 × 2, 0.01. These 5f orbitals are found without spin–orbit coupling, which would mix them, so the real states are combinations of them.", "The electrons with a U may settle in several states, and this is the lowest that a search found in this cell.", "The band gap is direct, at M. Both edges of the gap belong to the majority spin. The valence bands are as high at a point near k = (0.25, 0.25, 0), to within 0.01 eV. Here k is in the reciprocal axes of the conventional cell."]}, "run_times": {"relaxation_and_ground_state": ["The learned potential PET-OMat, first guess at the structure, which DFT may not use (18 atoms): 10 s on 4 vCPUs (AMD EPYC).", "r²SCAN+U single point, 6 runs (18 atoms): from 5 s (32 k-points, light settings) to 22 s (48 k-points, spin-polarised) on 4 vCPUs (AMD EPYC), summing to 79 s.", "r²SCAN+U single point, 6 runs (spin-polarised): from 9 s (36 atoms, 16 k-points, light settings) to 52 s (18 atoms, 196 k-points) on 16 vCPUs, summing to 2.3 min.", "r²SCAN+U search for the lowest filling of the orbitals, 2 runs (18 atoms, 12 k-points, spin-polarised, light settings): 11 to 13 s each on 4 vCPUs (AMD EPYC).", "r²SCAN+U relaxation (18 atoms, 48 k-points, spin-polarised, 6 steps): 45 s on 16 vCPUs (Intel Xeon).", "r²SCAN+U single point with band energies, 2 runs (18 atoms, 196 k-points, spin-polarised): 14 s (bands at 30 k-points) and 22 s (bands at 37 k-points) on 16 vCPUs.", "r²SCAN+U single point with band energies (18 atoms, 32 k-points, bands at 16 k-points, spin-polarised): 36 s on 4 vCPUs (Intel Xeon).", "r²SCAN+U+SOC single point with band energies, 2 runs (18 atoms, 32 k-points): 39 s (bands at 16 k-points) and 6.2 min (with a search for the band edges over many further k-points) on 16 vCPUs.", "Together these used 3.0 vCPU-hours."]}}